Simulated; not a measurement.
{"formula": "Nb4NiRh4", "space_group": "I4/mmm", "property": "orbital make-up of the electronic states", "method": {"name": "r²SCAN, with Löwdin's projections of the states", "program": "our DFT code", "known_error": "In our tests on 61 crystals, our DFT code and VASP agreed within 0.05 eV on a centre and 1 point on a share nine times in ten, but another choice of orbitals often changes a share by 10 to 60% of itself, and typically moves a centre by 0.1 eV, or by 0.3 for an early metal's d and 0.7 for a metal's p."}, "notes": ["Our DFT code projects the states on free atoms' orbitals, made orthogonal by Löwdin's method, and our own script averages over energy, so counts and shares are approximate.", "A shell's centre is the mean energy of the middle 80% of its filled states, over all its element's atoms, and its marks are the means around their 10% and 90% points. Its count includes its share of the bonds, so a formally empty shell has one too.", "Energies are from the Fermi level, and states are counted down to −12 eV, or −17 for Nb 4d. A shell may have gaps between its marks, so its centre is a mean and needn't be a level. Weight in a distant band can pull a mark far out, and the centre too.", "Densities of states are of both spins, and are converged to about 5%, except beside narrow peaks and in dips. Those at the Fermi level are averaged over about 0.1 eV, so beside a steep edge they take in its tail.", "The rest of the states lies in shells that aren't named, such as most elements' outer s, or in no orbital, as between the atoms. Most metals' empty p shells aren't projected on, so their neighbours' counts and shares take in part of that weight."], "structure": {"cell": {"a": 8.518, "c": 3.764}, "sites": [["Nb", "8i", 0.3136, 0, 0], ["Ni", "2a", 0, 0, 0], ["Rh", "8h", 0.339, 0.339, 0]], "relaxed_in": "r²SCAN", "starting_structure": "a calculated one from the Alexandria database"}, "values": {"filled_shells": {"Nb 4d": {"electrons_per_atom": 4.1, "centre_eV": -2.83, "lower_mark_eV": -5.1, "upper_mark_eV": -0.6}, "Ni 3d": {"electrons_per_atom": 8.8, "centre_eV": -2.16, "lower_mark_eV": -4.1, "upper_mark_eV": -1.1}, "Rh 4d": {"electrons_per_atom": 8.2, "centre_eV": -3.42, "lower_mark_eV": -5.1, "upper_mark_eV": -1.4}}, "states_at_the_fermi_level_per_eV_per_atom": 0.99, "mean_states_per_eV_per_atom_in_ranges_from_the_fermi_level": {"−1.5 to 0 eV": 0.78, "−0.3 to 0 eV": 0.7, "0 to 0.3 eV": 1.11, "0 to 1.5 eV": 0.9}, "shares_at_the_fermi_level_percent": {"Nb 4d": 50, "Rh 4d": 37, "Ni 3d": 8, "the rest": 5}, "states_at_the_fermi_level_per_eV_per_atom_of_its_element": {"Nb 4d": 1.11, "Ni 3d": 0.74, "Rh 4d": 0.82}}, "ground_state": {"method": "r²SCAN", "program": "our DFT code", "energy_above_hull_meV_per_atom": 53, "magnetic_order": "none"}, "notes_on_the_results": {"notes": ["Within 1.5 eV of the Fermi level the density of states, per eV and atom and averaged over about 0.1 eV, is highest (1.37) at −1.30 eV. Within 1.5 eV of the Fermi level it is lowest (0.50) at −0.75 eV."]}, "run_times": {"this_property": ["Our DFT code, r²SCAN single point with density of states (9 atoms, 10×10×10 k-mesh, 19×19×19 k-mesh for the density of states): 22 s on 16 vCPUs (AMD EPYC)."]}}